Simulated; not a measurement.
{"formula": "MgPd12Ga3", "space_group": "P4/mmm", "property": "plasma frequency and Fermi velocity", "method": {"name": "r²SCAN", "program": "The DFT code and BoltzTraP2 26.3.1", "known_error": "In our tests on 28 metals, its plasma frequencies missed the measured ones by 13% in the median and were mostly too high, most of all in the magnets Fe and FeSn, at 1.7 and 2.6 times the measured."}, "notes": ["BoltzTraP2 interpolated the bands from 10584 irreducible k-points. The sums over the Fermi surface are at 300 K, without spin–orbit coupling. The plasma frequency is Drude's, unscreened. All electrons are taken to have one mean free path λ, which isn't calculated. Correlations that make electrons heavier are left out."], "structure": {"cell": {"a": 3.909, "c": 15.48}, "sites": [["Mg", "1a", 0, 0, 0], ["Pd", "1c", 0.5, 0.5, 0], ["Pd", "1d", 0.5, 0.5, 0.5], ["Pd", "2h", 0.5, 0.5, 0.252], ["Pd", "4i", 0, 0.5, 0.1291], ["Pd", "4i", 0, 0.5, 0.3758], ["Ga", "1b", 0, 0, 0.5], ["Ga", "2g", 0, 0, 0.252]], "relaxed_in": "r²SCAN", "starting_structure": "a calculated one from the Alexandria database"}, "values": {"plasma_frequency_eV": 4.25, "rms_fermi_velocity_1e5_m_per_s": 3.46, "resistivity_times_mean_free_path_1e-16_ohm_m2": 10.8, "lowest_plasma_frequency_eV": 3.7, "highest_plasma_frequency_eV": 4.5, "resistivity_times_mean_free_path_along_best_axis_1e-16_ohm_m2": 9.87, "resistivity_times_mean_free_path_along_worst_axis_1e-16_ohm_m2": 13.2}, "ground_state": {"method": "r²SCAN", "program": "dft", "energy_above_hull_meV_per_atom": 51, "magnetic_order": "none"}, "notes_on_the_results": {"notes": ["The plasma frequency is 4.50 eV in the ab plane and 3.70 along c, with a root mean square of 4.25. On their own k-mesh, these sums have 0.85 states per eV and atom at the Fermi level.", "The resistivity times λ is 9.87 × 10⁻¹⁶ Ω m² in the ab plane and 13.2 along c, with a harmonic mean of 10.8."]}, "run_times": {"this_property": ["r²SCAN single point with band energies, 37 runs (16 atoms, 196 k-points): from 6 s (bands at 44 k-points) to 83 s (bands at 623 k-points) on 16 vCPUs, summing to 29 min.", "BoltzTraP2, band interpolation and Boltzmann transport, 5 runs (16 atoms): from 4 s (14 bands, 44 irreducible k-points) to 18 s (14 bands, 1,467 irreducible k-points) on 4 vCPUs (AMD EPYC), summing to 42 s.", "BoltzTraP2, band interpolation and Boltzmann transport, 2 runs (16 atoms, 14 bands): 81 s (3,876 irreducible k-points) and 9.7 min (10,584 irreducible k-points) on 32 vCPUs.", "Together these used 14 vCPU-hours."]}}